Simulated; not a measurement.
{"formula": "La2MgZnS5", "space_group": "Cmc2_1", "property": "surface energy and band edges", "of": {"face": "(0 0 1)", "terminations": ["half a plane of La, with S at 0.32 Å and La at 1.35 Å beneath it as cut", "half a plane of La, with S at 0.65 Å beneath it as cut"]}, "method": {"name": "r²SCAN on a slab", "program": "dft"}, "notes": ["The cut leaves half of one plane on each side, and a face that ends in a whole plane can have very different values.", "The cut breaks 18.0 La–S (2.90 to 3.22 Å) and 3.0 Zn–S (2.30 Å) bonds per nm², for the two new faces together.", "The slab's two sides differ, so its energy and stress are their means, and any pair of numbers is in the order of the terminations.", "The slab is bare and stoichiometric. A learned potential (PET-OMat) chose its cut.", "The remaining notes are on the crystal's structure and ground state.", "The gap in r²SCAN is typically 20 to 30% too narrow, by our tests."], "caution": "Some of these results are doubtful; see the notes after them.", "values": {"mean_surface_energy_J_per_m2": null, "ionisation_energy_eV": null, "electron_affinity_eV": null}, "structure": {"cell": {"a": 3.962, "b": 16.786, "c": 11.634}, "sites": [["La", "4a", 0, 0.1153, 0], ["La", "4a", 0, 0.1325, 0.3841], ["Mg", "4a", 0, 0.2045, 0.6759], ["Zn", "4a", 0, 0.4448, 0.2333], ["S", "4a", 0, 0.0493, 0.6332], ["S", "4a", 0, 0.2888, 0.0263], ["S", "4a", 0, 0.3123, 0.3279], ["S", "4a", 0, 0.3547, 0.687], ["S", "4a", 0, 0.4968, 0.9119]], "relaxed_in": "r²SCAN", "starting_structure": "a calculated one from the Alexandria database", "slab": {"atoms": 72, "thickness_A": 23.3, "surface_cell": {"a": 7.92, "b": 8.62, "gamma": 76.7}}}, "ground_state": {"method": "r²SCAN", "program": "dft", "energy_above_hull_meV_per_atom": 15, "magnetic_order": "none"}, "notes_on_the_results": {"notes": ["As cut, the slab has an electric field inside, from a polar cut or from charge that passes between its sides, and it wasn't relaxed. Another termination of this face needn't have one. Such a field tilts a slab's levels, and makes its energy depend on its thickness. So its figures are unreliable, and none is given as a value."], "on_the_method": {"known_error": "None applies, since it gives no value."}}, "run_times": {"this_property": ["The learned potential PET-OMat, first guess at the structure, which DFT may not use (18 atoms): 9 s on 4 vCPUs (Intel Xeon).", "The learned potential PET-OMat, screening and relaxations of candidate slabs, 4 runs (at most 128 atoms): from 46 s (1 face) to 6.8 min (14 faces) on 16 vCPUs, summing to 11 min.", "r²SCAN relaxation in a fixed cell, 6 runs (cell with vacuum): from 21 s (36 atoms, 10 k-points, 4 steps) to 1.9 min (162 atoms, 2 k-points, 8 steps) on 16 vCPUs, summing to 4.8 min.", "r²SCAN single point, 7 runs: from 14 s (18 atoms, 36 k-points) to 36 s (18 atoms, 48 k-points) on 4 vCPUs, summing to 2.9 min.", "r²SCAN single point, 20 runs: from 10 s (36 atoms, 3×3×3 k-mesh) to 8.0 min (72 atoms, 49 k-points, cell with vacuum) on 16 vCPUs, summing to 35 min.", "r²SCAN single point with band energies, 3 runs (cell with vacuum): from 73 s (54 atoms, 12 k-points, bands at 21 k-points) to 7.5 min (162 atoms, 4 k-points, bands at 12 k-points) on 16 vCPUs, summing to 11 min.", "r²SCAN single point with band energies, 2 runs (18 atoms, bands at 1 k-point): 8 s (20 k-points) and 9 s (24 k-points) on 4 vCPUs (AMD EPYC).", "HSE06 single point with band energies (18 atoms, 24 k-points, bands at 1 k-point): 24 s on 16 vCPUs (AMD EPYC).", "HSE06 single point, 3 runs (cell with vacuum): from 77 s (36 atoms, 8 k-points) to 3.3 min (108 atoms, 2 k-points) on 16 vCPUs, summing to 7.3 min.", "Together these used 19 vCPU-hours.", "These runs were for 7 cuts of its faces together."]}}